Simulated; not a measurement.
{"formula": "TiPdP", "space_group": "Pnma", "property": "orbital make-up of the electronic states", "method": {"name": "r²SCAN, with Löwdin's projections of the states", "program": "our DFT code", "known_error": "In our tests on 61 crystals, our DFT code and VASP agreed within 0.05 eV on a centre and 1 point on a share nine times in ten, but another choice of orbitals often changes a share by 10 to 60% of itself, and typically moves a centre by 0.1 eV, or by 0.3 for an early metal's d and 0.7 for a metal's p."}, "notes": ["Our DFT code projects the states on free atoms' orbitals, made orthogonal by Löwdin's method, and our own script averages over energy, so counts and shares are approximate.", "A shell's centre is the mean energy of the middle 80% of its filled states, over all its element's atoms, and its marks are the means around their 10% and 90% points. Its count includes its share of the bonds, so a formally empty shell has one too.", "Energies are from the Fermi level, and states are counted down to −12 eV, or −17 for Ti 3d and P 3p. A shell may have gaps between its marks, so its centre is a mean and needn't be a level. Weight in a distant band can pull a mark far out, and the centre too.", "Densities of states are of both spins, and are converged to about 5%, except beside narrow peaks and in dips. Those at the Fermi level are averaged over about 0.1 eV, so beside a steep edge they take in its tail.", "The rest of the states lies in shells that aren't named, such as most elements' outer s, or in no orbital, as between the atoms. Most metals' empty p shells aren't projected on, so their neighbours' counts and shares take in part of that weight.", "The remaining notes are on the crystal's structure and ground state.", "r²SCAN can give a metal moments that are too large, or that the real one lacks, and can choose the wrong order."], "caution": "The crystal's structure or ground state is in some doubt; see the notes after the results.", "values": {"filled_shells": {"Ti 3d": {"electrons_per_atom": 3.0, "centre_eV": -2.39, "lower_mark_eV": -6.6, "upper_mark_eV": -0.3}, "Pd 4d": {"electrons_per_atom": 9.1, "centre_eV": -4.53, "lower_mark_eV": -6.6, "upper_mark_eV": -2.2}, "P 3p": {"electrons_per_atom": 3.9, "centre_eV": -5.1, "lower_mark_eV": -7.3, "upper_mark_eV": -1.8}}, "states_at_the_fermi_level_per_eV_per_atom": 0.46, "mean_states_per_eV_per_atom_in_ranges_from_the_fermi_level": {"−1.5 to 0 eV": 0.41, "−0.3 to 0 eV": 0.47, "0 to 0.3 eV": 0.68, "0 to 1.5 eV": 0.91}, "shares_at_the_fermi_level_percent": {"Ti 3d": 74, "Pd 4d": 13, "P 3p": 7, "the rest": 7}, "states_at_the_fermi_level_per_eV_per_atom_of_its_element": {"Ti 3d": 1.03, "Pd 4d": 0.17, "P 3p": 0.09}}, "structure": {"cell": {"a": 6.268, "b": 3.743, "c": 7.351}, "sites": [["Ti", "4c", 0.0333, 0.25, 0.1701], ["Pd", "4c", 0.1445, 0.25, 0.5647], ["P", "4c", 0.2452, 0.25, 0.8747]], "relaxed_in": "r²SCAN", "starting_structure": "a calculated one from the Alexandria database"}, "ground_state": {"method": "r²SCAN", "program": "our DFT code", "energy_above_hull_meV_per_atom": 12, "magnetic_order": "ferromagnetic", "kind_of_order_is_decided_in_this_method": false}, "notes_on_the_results": {"notes": ["Within 1.5 eV of the Fermi level the density of states, per eV and atom and averaged over about 0.1 eV, is highest (1.20) at +1.30 eV. Within 1.5 eV of the Fermi level it is lowest (0.19) at −0.95 eV.", "The remaining notes are on the crystal's structure and ground state.", "The magnetic order is undecided, since the lowest states are too close to rank with confidence."]}, "run_times": {"this_property": ["Our DFT code, r²SCAN single point with density of states (12 atoms, 300 k-points, 1,782-point k-mesh for the density of states, spin-polarised): 60 s on 16 vCPUs (AMD EPYC)."]}}